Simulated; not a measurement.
{"formula": "Cu10Te4S13", "space_group": "Cm", "property": "point defect", "of": {"defect": "Cl on S's site", "site": ["S", "4b", 0.3693, 0.3747, 0.5203]}, "method": {"name": "HSE06 supercell at one k-point, with the atoms held where r²SCAN left them after a search in PBEsol, and corrected for its size", "program": "VASP 6.6.1, with our DFT code for the band gap and the permittivities, our DFT code for the step to the valence-band top, and pydefect 0.10.1 for the correction", "known_error": "Twenty donors' levels were 0.13 eV from measured ones on average, but the eight deeper than 0.1 eV were 0.3 off and the worst 1.2. Any check of this hybrid's levels against measurement, here or in the notes, used r²SCAN's step from the supercell's highest filled level to the valence-band top. None was repeated with the hybrid's own step, which is used here. That step is calculated in our DFT code, and is taken to be the same in VASP."}, "notes": ["Only the nearest neighbours are listed, so longer bonds may be left out.", "The remaining notes are on the crystal's structure and ground state.", "r²SCAN puts Cu's and Ag's filled d levels too high, so such a compound's gap is typically 0.6 to 1.1 eV too narrow, and can close."], "caution": "Some of these results are doubtful; see the notes after them.", "structure": {"cell": {"a": 10.142, "b": 14.619, "c": 8.914, "beta": 124.49}, "sites": [["Cu", "2a", 0, 0, 0], ["Cu", "2a", 0.4311, 0, 0.9897], ["Cu", "4b", 0.0952, 0.3742, 0.7456], ["Cu", "4b", 0.2147, 0.2545, 0.4976], ["Cu", "4b", 0.3305, 0.1098, 0.2265], ["Cu", "4b", 0.3356, 0.3747, 0.2451], ["Te", "2a", 0.2112, 0, 0.5283], ["Te", "2a", 0.6991, 0, 0.4696], ["Te", "4b", 0.4698, 0.2646, 0.9831], ["S", "2a", 0.2286, 0, 0.02], ["S", "2a", 0.7419, 0, 0.7711], ["S", "2a", 0.9631, 0, 0.2229], ["S", "4b", 0.0781, 0.3867, 0.9921], ["S", "4b", 0.1995, 0.2363, 0.7438], ["S", "4b", 0.3419, 0.1263, 0.4807], ["S", "4b", 0.3693, 0.3747, 0.5203], ["S", "4b", 0.453, 0.2401, 0.2453]], "relaxed_in": "r²SCAN", "starting_structure": "a calculated one from the Open Quantum Materials Database"}, "values": {"host_band_gap_eV": 1.25, "stable_charges": [0, -1], "further_charges_may_be_stable": true, "transition_levels": [{"charges": "0/-1", "above_valence_band_eV": 0.82, "below_conduction_band_eV": 0.43}]}, "ground_state": {"method": "r²SCAN", "program": "our DFT code", "energy_above_hull_meV_per_atom": 19, "magnetic_order": "none"}, "notes_on_the_results": {"notes": ["Charges from +1 to −1 were calculated, in a supercell of 54 atoms whose images lie 10.1 Å apart. There, at one mean-value k-point, away from Γ, VASP relaxed 13 defect structures with PBEsol, and then, with r²SCAN, the best at each charge that the defect held. A relaxation stops, often at its first step in the second functional, once it is predicted to gain under 4 meV more in the first or 8 meV in the second, and that gain is counted. One that runs out of steps may have up to 50 meV left. The size correction (after Kumagai and Oba) uses a static permittivity of 12.5 to 13.7 by axis. Of three sites it is on the one that is lowest at a charge of +1, by 0.11 and 0.39 eV in PBEsol. Its other charges were started only there, and on another site its levels may differ. Of the eight sites that S has, only three were calculated.", "VASP then ran HSE06 on two of the defect's structures and on the perfect cell, with the atoms held. Those are the states that were stable in r²SCAN or might become so, and the hybrid hasn't tested any other charge. The valence-band top is the perfect cell's highest level, moved by HSE06's own step from its k-point to the true top, and the gap of 1.2 eV is HSE06's by our DFT code. These values leave out spin–orbit coupling, which narrows the ground state's gap by 0.02 eV. The step from the perfect cell's highest filled level to the valence-band top is 0.29 eV, by two HSE06 runs in our DFT code on r²SCAN's structures: the perfect supercell at its one k-point, and the crystal's own cell on a k-mesh. Having only one k-point shifts that level, usually downwards through the exact exchange, and counting the step from it cancels that error.", "As the Fermi level rises through the gap, the defect's charge goes from 0 to −1. (0/−1) lies 0.82 eV above the valence-band top and 0.43 eV below the conduction-band bottom. No positive state was found to be stable in the gap.", "Counting from the valence-band top, the study from r²SCAN's energies, in the same gap, has (0/−1) at 0.98 eV.", "At a charge of 0, with one unpaired electron and 38% of the atoms' spin on one Te, it has 2 Cu at 2.35 Å, where S had 2 Cu at 2.28 Å and 1 Te at 2.38 Å (of which 1 Te is now 3.10 Å away), and lies 0.3 Å off the site. At a charge of −1, it has 2 Cu at 2.34 Å, where S had 2 Cu at 2.28 Å and 1 Te at 2.38 Å (of which 1 Te is now 3.27 Å away), and lies 0.4 Å off the site.", "The study in r²SCAN has this doubt. The charge +1 would be stable if its energy weren't taken to move with the valence-band top from r²SCAN to HSE06. In our runs HSE06 gave about two thirds of such defects a positive charge, so any level near that band may be wrong, and +1 may be stable."]}, "run_times": {"this_property": ["Our DFT code, HSE06 single point with band energies (27 atoms, 3×3×3 k-mesh, bands at 5 k-points): 6.3 min on 32 vCPUs (AMD EPYC).", "Our DFT code, r²SCAN single point with band energies (27 atoms, 32 k-points, bands at 4 k-points): 13 s on 16 vCPUs (AMD EPYC).", "Our DFT code, r²SCAN DFPT Γ-point phonons, permittivity and Born charges with their ground state (27 atoms, 45 k-points, 135-point k-mesh for the density and further k-points of its own for the field's response): 14 min on 16 vCPUs (AMD EPYC).", "pydefect, finite-size charge corrections, 13 runs: 2 to 3 s each on 4 vCPUs (AMD EPYC), summing to 27 s.", "Our DFT code, HSE06 single point of the perfect supercell for the step to the valence-band top (54 atoms, 1 k-point): 37 s on 16 vCPUs (Intel Xeon).", "Our DFT code, HSE06 single point with band edges for the step to the valence-band top (27 atoms, 64 k-points): 2.9 min on 16 vCPUs (Intel Xeon).", "Its runs, timed or not, include those on the perfect crystal, and the semilocal search for the defect's structures."]}}